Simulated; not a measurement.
{"formula": "Hg4Te3S", "space_group": "P-4m2", "property": "phonon spectrum", "method": {"name": "harmonic phonons by finite displacements in r²SCAN+rVV10", "program": "Our DFT code for the forces and phonopy 4.13 for the interpolation, with our own scripts for the force constants and sums", "known_error": "In our tests of r²SCAN, 11 of 136 crystals with a measured structure had an imaginary mode, and in 7 crystals whose lowest mode was at 20i to 73i cm⁻¹, VASP's lay within 9 cm⁻¹ of it."}, "notes": ["The force constants are from frozen waves at 7 distinct wavevectors, on a superlattice that is at least 12 Å across. The softest waves were calculated again with more k-points.", "The electrons are smeared by 0.15 eV, which weakens any anomaly that comes from the Fermi surface.", "The zone's boundary is listed only where a wave doubles the cell.", "In a metal an imaginary mode can depend on the functional: in our test on a compound without moments, one of about 70i cm⁻¹ in r²SCAN was a real 75 in PBEsol.", "The k-points can move a metal's low modes far: in our tests a denser mesh raised one by half in one metal, and made a large imaginary one real in another.", "The dispersion's lines are in the reciprocal axes of the conventional cell, and run from Γ up to the wave that doubles the primitive cell. A point with * is interpolated, which is least sure for the lowest branches, and can make a real mode imaginary.", "A negative frequency is an imaginary one.", "The values leave out spin–orbit coupling."], "caution": "Some of these results are doubtful; see the notes after them.", "values": {"has_imaginary_modes": true, "most_imaginary_frequency_cm-1": -14, "most_imaginary_at": "M", "highest_frequency_cm-1": 237, "optical_frequencies_at_gamma_cm-1": [3, 3, 16, 16, 27, 27, 61, 65, 91, 110, 110, 112, 125, 125, 130, 130, 134, 136, 205, 205, 214], "frequencies_at_zone_boundary_cm-1": {"M": [-14, 10, 10, 15, 19, 19, 24, 30, 85, 86, 92, 93, 127, 127, 136, 137, 137, 137, 138, 145, 145, 229, 230, 230], "A": [-4, 14, 14, 16, 16, 20, 23, 24, 86, 89, 90, 90, 126, 126, 137, 137, 137, 138, 138, 145, 145, 229, 230, 230], "Z": [3, 3, 14, 14, 16, 16, 24, 24, 32, 36, 81, 86, 113, 113, 120, 120, 132, 132, 134, 135, 137, 205, 205, 223], "X": [11, 14, 15, 18, 21, 22, 24, 32, 75, 76, 79, 82, 121, 123, 123, 126, 127, 131, 137, 143, 144, 202, 218, 236], "R": [14, 15, 16, 21, 22, 25, 25, 29, 75, 76, 77, 79, 121, 123, 125, 126, 128, 131, 139, 142, 143, 202, 219, 237]}, "dispersion_cm-1": {"(ζ, 0, 0)": {"ζ = 0": [0, 0, 0, 3, 3, 16, 16, 27, 27, 61, 65, 91, 110, 110, 112, 125, 125, 130, 130, 134, 136, 205, 205, 214], "ζ = 1/24*": [-2, 5, 5, 7, 9, 17, 17, 27, 27, 61, 65, 91, 110, 111, 112, 125, 125, 130, 130, 135, 136, 205, 205, 215], "ζ = 1/8*": [8, 10, 15, 15, 18, 22, 25, 27, 28, 61, 66, 89, 113, 114, 116, 126, 127, 128, 130, 135, 138, 205, 206, 219], "ζ = 1/4*": [15, 15, 19, 22, 23, 24, 27, 27, 46, 67, 72, 86, 118, 120, 125, 126, 127, 129, 129, 136, 143, 205, 209, 229], "ζ = 3/8*": [14, 14, 17, 20, 21, 23, 24, 31, 62, 76, 79, 83, 121, 123, 124, 127, 127, 129, 136, 139, 145, 203, 215, 235], "ζ = 1/2": [11, 14, 15, 18, 21, 22, 24, 32, 75, 76, 79, 82, 121, 123, 123, 126, 127, 131, 137, 143, 144, 202, 218, 236]}, "(ζ, ζ, 0)": {"ζ = 0": [0, 0, 0, 3, 3, 16, 16, 27, 27, 61, 65, 91, 110, 110, 112, 125, 125, 130, 130, 134, 136, 205, 205, 214], "ζ = 1/8*": [8, 17, 17, 17, 21, 24, 25, 31, 37, 62, 67, 88, 116, 117, 120, 127, 127, 127, 131, 136, 139, 202, 213, 221], "ζ = 1/4*": [7, 18, 20, 21, 23, 25, 26, 31, 64, 73, 77, 85, 124, 125, 126, 128, 129, 132, 138, 141, 144, 206, 226, 231], "ζ = 3/8*": [-9, 14, 15, 17, 20, 20, 24, 28, 81, 84, 84, 89, 126, 129, 131, 133, 134, 138, 139, 145, 145, 217, 231, 235], "ζ = 1/2": [-14, 10, 10, 15, 19, 19, 24, 30, 85, 86, 92, 93, 127, 127, 136, 137, 137, 137, 138, 145, 145, 229, 230, 230]}, "(0, 0, ζ)": {"ζ = 0": [0, 0, 0, 3, 3, 16, 16, 27, 27, 61, 65, 91, 110, 110, 112, 125, 125, 130, 130, 134, 136, 205, 205, 214], "ζ = 1/8*": [-3, -3, 7, 7, 9, 16, 16, 26, 26, 56, 70, 90, 110, 110, 115, 124, 124, 130, 130, 134, 138, 205, 205, 215], "ζ = 1/4*": [-2, -2, 11, 11, 16, 16, 18, 26, 26, 49, 75, 89, 111, 111, 122, 123, 123, 131, 131, 133, 139, 205, 205, 218], "ζ = 3/8*": [3, 3, 13, 13, 16, 16, 25, 25, 26, 42, 79, 87, 113, 113, 121, 121, 130, 132, 132, 134, 139, 205, 205, 221], "ζ = 1/2": [3, 3, 14, 14, 16, 16, 24, 24, 32, 36, 81, 86, 113, 113, 120, 120, 132, 132, 134, 135, 137, 205, 205, 223]}}, "density_of_states": {"bin_width_cm-1": 20, "percent_of_modes": [13, 19, 2, 7, 8, 2, 29, 7, 0, 0, 6, 7], "percent_imaginary": 0.9}, "mean_frequency_cm-1": null, "zero_point_energy_meV_per_atom": null, "vibrational_entropy_J_per_K_mol_atoms": null, "isochoric_heat_capacity_J_per_K_mol_atoms": null}, "structure": {"cell": {"a": 4.521, "c": 12.639}, "sites": [["Hg", "2g", 0, 0.5, 0.1328], ["Hg", "2g", 0, 0.5, 0.6036], ["Te", "1a", 0, 0, 0], ["Te", "2f", 0.5, 0.5, 0.2648], ["S", "1d", 0, 0, 0.5]], "relaxed_in": "r²SCAN+rVV10", "starting_structure": "a calculated one, made by putting other elements into a structure from the Materials Project or the Crystallography Open Database and relaxing it with the learned potential PET-OMat"}, "ground_state": {"method": "r²SCAN+rVV10", "program": "our DFT code", "energy_above_hull_meV_per_atom": 30, "magnetic_order": "none"}, "notes_on_the_results": {"notes": ["There are imaginary modes at 2 of the 7 wavevectors that were calculated. The lowest calculated mode is 14i cm⁻¹ at M. It has 90% of its kinetic energy on Hg, and moves the atoms mostly perpendicular to c. So the crystal, as calculated, would probably distort at 0 K, unless zero-point motion prevents it. Heat can make such a structure stable, which harmonic phonons can't show.", "The sums over the modes don't count as values, since they need every mode to be real. With every imaginary mode, which is 0.9% of all, taken as a real one of the same size, the sums over the zone give a mean frequency of 96 cm⁻¹, a zero-point energy of 17.9 meV per atom, and at 298 K an entropy of 53.4 and a heat capacity of 24.3 J/(K·mol of atoms). The lowest gap in the spectrum runs from 93 to 110 cm⁻¹.", "It's calculated as a metal, without LO–TO splitting, so if the real crystal has a gap, the top of each band of modes may be too low.", "The remaining notes are on the crystal's structure and ground state.", "The ground state's bands, in r²SCAN+rVV10, touch or overlap only slightly, and that functional can close a real gap."]}, "run_times": {"this_property": ["Our DFT code, r²SCAN+rVV10 single point (8 atoms, 400 k-points): 43 s on 4 vCPUs (AMD EPYC).", "Our DFT code, r²SCAN+rVV10 single point, 49 runs: from 24 s (8 atoms, 400 k-points) to 2.5 min (16 atoms, 512 k-points) on 16 vCPUs (AMD EPYC), summing to 64 min.", "Our DFT code, r²SCAN+rVV10 single point, 28 runs: from 38 s (16 atoms, 200 k-points) to 4.3 min (32 atoms, 100 k-points) on 16 vCPUs, summing to 63 min.", "phonopy, phonon spectrum and thermal properties from given force constants (8 atoms): 2 s on 4 vCPUs (Intel Xeon).", "phonopy, phonon density of states from given force constants (8 atoms): 2 s on 4 vCPUs (Intel Xeon).", "phonopy, phonon dispersion from given force constants (8 atoms): 2 s on 4 vCPUs (Intel Xeon).", "Together these used 34 vCPU-hours."]}}